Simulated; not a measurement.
{"formula": "Ag3Bi7S12", "space_group": "C2/m", "property": "refractive index and optical absorption", "method": {"name": "r²SCAN with spin–orbit coupling, by independent particles, with the shift that would give HSE06's gap without the coupling, and without excitons, local fields or phonons", "program": "dft", "known_error": "In our tests it missed 15 measured gaps of compounds of Tl, Pb or Bi by 0.4 eV on average, mostly too low, and eight refractive indices were 4% too high."}, "notes": ["Each transition is smeared by 0.1 eV, which limits how well an onset is placed.", "The remaining notes are on the crystal's structure and ground state.", "The ground state's two gaps alone don't show whether spin–orbit coupling has inverted the bands.", "r²SCAN puts Cu's and Ag's filled d levels too high, so such a compound's gap is typically 0.6 to 1.1 eV too narrow, and can close.", "With spin–orbit coupling a gap in r²SCAN is usually too narrow, unless the bands are inverted, so it needn't be nearer the real one than the gap without."], "caution": "Some of these results are doubtful; see the notes after them.", "structure": {"cell": {"a": 13.394, "b": 4.044, "c": 20.38, "beta": 101.67}, "sites": [["Ag", "2a", 0, 0, 0], ["Ag", "4i", 0.2966, 0, 0.5849], ["Bi", "2c", 0, 0, 0.5], ["Bi", "4i", 0.0792, 0, 0.2335], ["Bi", "4i", 0.2408, 0, 0.9117], ["Bi", "4i", 0.3822, 0, 0.3279], ["S", "4i", 0.0241, 0, 0.3672], ["S", "4i", 0.1241, 0, 0.1123], ["S", "4i", 0.2736, 0, 0.7071], ["S", "4i", 0.3496, 0, 0.4689], ["S", "4i", 0.3615, 0, 0.0287], ["S", "4i", 0.4341, 0, 0.2051]], "relaxed_in": "r²SCAN", "starting_structure": "a calculated one from the Materials Project"}, "values": {"refractive_index_at_long_wavelengths": 3.91, "electronic_permittivity": 15.3, "refractive_index_at_589_nm": 4.47, "refractive_index_at_589_nm_by_polarisation": {"at 6° from c": 3.98, "nearly perpendicular to the bc plane": 4.46, "along b": 4.94}, "birefringence_at_long_wavelengths": 0.314, "birefringence_at_589_nm": 0.955, "abbe_number": null, "onset_of_direct_absorption_at_1_per_μm_eV": 0.81, "onset_above_band_gap_eV": 0.1, "onset_of_direct_absorption_at_10_per_μm_eV": 1.59, "direct_absorption_at_589_nm_per_μm": 31, "efficiency_of_an_ideal_solar_cell_0.5_μm_thick_by_direct_absorption_percent": 22.0}, "ground_state": {"method": "r²SCAN", "program": "dft", "energy_above_hull_meV_per_atom": 4, "magnetic_order": "none"}, "notes_on_the_results": {"notes": ["Every transition is moved up by 0.38 eV, which without the coupling would make the least direct gap 1.18 eV, as in HSE06. The coupling narrows r²SCAN's least direct gap by 0.46 eV, to 0.33 eV, which the shift makes 0.72 eV. It narrows r²SCAN's band gap by 0.47 eV, and the same change turns the 1.18 eV in HSE06 into 0.71 eV.", "Some polarisation reaches 1 per μm at 0.72 eV, and at 0.90 eV all of them do, a spread of 0.18 eV. The first polarisation lies at 18° from c and the last at 31° from a, 88° apart.", "Up to 8 eV, the mean ε₂, smoothed by 0.1 eV, has a peak of 18 at 2.8 eV.", "Light of 589 nm lies above the direct gap, so the index there is the real part of a complex one, which we haven't tested and which can change fast with the wavelength. The mean index doesn't rise from 656 nm to 486, where it is 4.64 and 4.30, so it has no Abbe number.", "Sunlight (AM1.5G) offers 60.1 mA/cm² above the band gap of 0.71 eV, of which a film 500 nm thick on a mirror, with no reflection at its front, absorbs 55.3. With only the radiative loss of a perfect absorber with that gap, a film's efficiency would be 22.0%. That is as uncertain as the absorption near the edge.", "Without the coupling, by the same functional and shift, absorption would reach 1 per μm at 1.64 eV, which is 0.46 eV above its band gap of 1.18 eV; the spread between polarisations would be 0.34 eV; at 589 nm the absorption would be 8.5 per μm and the index 4.57; a film's efficiency would be 23.8%.", "The shift exceeds the unshifted direct gap with the coupling, so the strength of the absorption near the edge is uncertain."]}, "run_times": {"this_property": ["r²SCAN single point (22 atoms, 20 k-points): 14 s on 4 vCPUs (AMD EPYC).", "HSE06 single point with band energies (22 atoms, 40 k-points, bands at 6 k-points): 40 s on 32 vCPUs (AMD EPYC).", "HSE06 single point (22 atoms, 40 k-points): 31 s on 32 vCPUs (AMD EPYC).", "r²SCAN+SOC single point with band energies (22 atoms, 40 k-points, with a search for the band edges over many further k-points): 32 s on 16 vCPUs (AMD EPYC).", "r²SCAN+SOC ground state and band symmetries (22 atoms, 6×6×6 k-mesh): 12 min on 16 vCPUs (AMD EPYC).", "r²SCAN+SOC single point with independent-particle optics (22 atoms, 48 k-points, 384-point k-mesh for the optics, 432 bands): 10 min on 16 vCPUs (AMD EPYC).", "r²SCAN single point with independent-particle optics, 2 runs (22 atoms, 216 bands): 47 s (80 k-points, 40-point k-mesh for the optics, k·p interpolation between the k-points) and 1.8 min (48 k-points, 384-point k-mesh for the optics) on 16 vCPUs (AMD EPYC).", "Together these used 7.5 vCPU-hours."]}}